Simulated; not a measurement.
{"formula": "K3ReH6", "space_group": "Fm-3m", "property": "orbital make-up of the electronic states", "method": {"name": "r²SCAN, with Löwdin's projections of the states", "program": "our DFT code", "known_error": "In our tests on 61 crystals, our DFT code and VASP agreed within 0.05 eV on a centre and 1 point on a share nine times in ten, but another choice of orbitals often changes a share by 10 to 60% of itself, and typically moves a centre by 0.1 eV, or by 0.3 for an early metal's d and 0.7 for a metal's p."}, "notes": ["Our DFT code projects the states on free atoms' orbitals, made orthogonal by Löwdin's method, and our own script averages over energy, so counts and shares are approximate.", "A shell's centre is the mean energy of the middle 80% of its filled states, over all its element's atoms, and its marks are the means around their 10% and 90% points. Its count includes its share of the bonds, so a formally empty shell has one too.", "Energies are from the valence-band top, and states are counted down to −12 eV, or −17 for K 3p. A shell may have gaps between its marks, so its centre is a mean and needn't be a level. Weight in a distant band can pull a mark far out, and the centre too.", "The shares of the highest filled and the lowest empty state are means over any states that are degenerate with them. Those within 0.3 eV can differ, since a flatter band nearby can outweigh that state.", "The rest of the states lies in shells that aren't named, such as most elements' outer s, or in no orbital, as between the atoms. Most metals' empty p shells aren't projected on, so their neighbours' counts and shares take in part of that weight.", "These states are calculated without spin–orbit coupling, which would split Re 5d, and could mix or swap the make-up of the band edges.", "The remaining notes are on the crystal's structure and ground state.", "With spin–orbit coupling a gap in r²SCAN is usually too narrow, so it needn't be nearer the real one than the gap without.", "The magnetic orders were compared without spin–orbit coupling, which is strong on Re, and can change which is lowest.", "r²SCAN can choose the wrong magnetic order, or give one to a crystal that really has none."], "caution": "The crystal's structure or ground state is in some doubt; see the notes after the results.", "values": {"filled_shells": {"K 3p": {"electrons_per_atom": 6.0, "centre_eV": -14.93, "lower_mark_eV": -15.2, "upper_mark_eV": -14.8}, "Re 5d": {"electrons_per_atom": 5.9, "centre_eV": -2.43, "lower_mark_eV": -5.0, "upper_mark_eV": -0.2}, "H 1s": {"electrons_per_atom": 1.4, "centre_eV": -3.78, "lower_mark_eV": -6.1, "upper_mark_eV": -2.8}}, "shares_within_0.3_eV_of_the_valence_band_top_percent": {"Re 5d": 94, "the rest": 6}, "shares_within_0.3_eV_of_the_conduction_band_bottom_percent": {"Re 5d": 90, "H 1s": 1, "the rest": 10}, "shares_of_the_highest_filled_state_percent": {"Re 5d": 97, "the rest": 3}, "shares_of_the_lowest_empty_state_percent": {"Re 5d": 83, "the rest": 17}}, "structure": {"cell": {"a": 8.545}, "sites": [["K", "4a", 0, 0, 0], ["K", "8c", 0.25, 0.25, 0.25], ["Re", "4b", 0.5, 0.5, 0.5], ["H", "24e", 0.2926, 0, 0]], "relaxed_in": "r²SCAN", "starting_structure": "a calculated one from the Materials Project"}, "ground_state": {"method": "r²SCAN", "program": "our DFT code", "energy_above_hull_meV_per_atom": 160, "magnetic_order": "antiferromagnetic"}, "notes_on_the_results": {"notes": ["The highest energy at which K 3p holds most of the states is −14.71 eV, and the next band begins 7.60 eV above that.", "The remaining notes are on the crystal's structure and ground state.", "In its magnetic order, a distortion strains the crystal by up to 0.5% and shifts atoms by up to 0.02 Å, which is averaged out in the structure that is given.", "Without a U, the gap in r²SCAN of a compound with moments on an open d shell can be several times too narrow."]}, "run_times": {"this_property": ["Our DFT code, r²SCAN single point with density of states (20 atoms, 100 k-points, 567-point k-mesh for the density of states, spin-polarised): 30 s on 16 vCPUs (AMD EPYC)."]}}